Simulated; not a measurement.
{"formula": "Ba3SrRe2N6", "space_group": "P-3m1", "property": "effective masses", "method": {"name": "r²SCAN without spin–orbit coupling or phonons, as the bare bands' conductivity masses, averaged over each edge's carriers at 300 K", "program": "The DFT code and BoltzTraP2 26.3.1", "known_error": "In our tests against HSE06 with spin–orbit coupling, r²SCAN's mean masses were 8% off for the electrons of 12 semiconductors and 13% off for the holes of nine, which were mostly too light."}, "notes": ["A carrier's mass is the harmonic mean over directions.", "The distance to the next band is the least at one k-point, among the states within 0.1 eV of the edge.", "Spin–orbit coupling on its heavy atoms can change the masses markedly.", "The remaining notes are on the crystal's structure and ground state.", "The gap in r²SCAN is typically 20 to 30% too narrow, by our tests."], "values": {"electron_mass_mₑ": 2.1, "electron_masses_by_direction_mₑ": {"in the ab plane": 1.4, "along c": 18}, "electron_density_of_states_mass_mₑ": 6.6, "effective_density_of_conduction_states_at_300_K_per_cm3": 4.2e+20, "conduction_bottom_at": "Γ", "distance_to_the_next_conduction_band_eV": 0.0, "hole_mass_mₑ": 1.8, "hole_masses_by_direction_mₑ": {"in the ab plane": 3.3, "along c": 0.96}, "hole_density_of_states_mass_mₑ": 2.0, "effective_density_of_valence_states_at_300_K_per_cm3": 7.1e+19, "valence_top_at": "A", "distance_to_the_next_valence_band_eV": 0.34}, "structure": {"cell": {"a": 6.392, "c": 7.37}, "sites": [["Ba", "1a", 0, 0, 0], ["Ba", "2d", "1/3", "2/3", 0.2736], ["Sr", "1b", 0, 0, 0.5], ["Re", "2d", "1/3", "2/3", 0.7581], ["N", "6i", 0.1733, 0.8267, 0.732]], "relaxed_in": "r²SCAN", "starting_structure": "a calculated one from the Alexandria database"}, "ground_state": {"method": "r²SCAN", "program": "dft", "energy_above_hull_meV_per_atom": 0, "magnetic_order": "none"}, "notes_on_the_results": {"notes": ["The conduction band comes within 0.02 eV of its bottom at A too.", "Two bands meet at the conduction bottom, to within 5 meV."]}, "run_times": {"this_property": ["r²SCAN single point with band energies, 2 runs (12 atoms, 36 k-points): 14 s (bands at 1 k-point) and 16 s (bands at 38 k-points) on 4 vCPUs (Intel Xeon).", "r²SCAN single point with band energies, 4 runs (12 atoms, 36 k-points): from 10 s (bands at 216 k-points) to 24 s (bands at 320 k-points) on 16 vCPUs, summing to 77 s.", "BoltzTraP2, band interpolation and Boltzmann transport (12 atoms, 5 bands, 484 irreducible k-points): 8 s on 4 vCPUs (AMD EPYC).", "Together these used 23 vCPU-minutes."]}}